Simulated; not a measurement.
{"formula": "NaTi2N3", "space_group": "Cmcm", "property": "electric field gradients and quadrupole couplings", "method": {"name": "r²SCAN", "program": "dft", "known_error": "In our tests on 74 crystals, 83 quadrupole couplings of various elements lay typically 10% from the measured ones, and within 25% four times in five, though small ones can be far off."}, "notes": ["The gradients are for atoms at rest. Vzz is the tensor's principal value of largest size. A coupling is the size of eQVzz/h, for the isotope's tabulated quadrupole moment Q (Stone, IAEA, INDC(NDS)-0833, 2021). A site's number counts its element's sites in the structure's order."], "caution": "The crystal's structure or ground state is in some doubt; see the notes after the results.", "values": {"sites": {"Na": {"Vzz_1e21_V_per_m2": -1.9, "asymmetry": 0.64, "Vzz_axis": "along c", "isotope": "23Na", "quadrupole_coupling_size_MHz": 4.78, "highest_NQR_line_MHz": 2.55}, "Ti": {"Vzz_1e21_V_per_m2": 2.62, "asymmetry": 0.3, "isotope": "49Ti", "quadrupole_coupling_size_MHz": 15.7, "highest_NQR_line_MHz": 3.32}, "N1": {"Vzz_1e21_V_per_m2": -1.33, "asymmetry": 0.79, "isotope": "14N", "quadrupole_coupling_size_MHz": 0.658, "highest_NQR_line_MHz": 0.623}, "N2": {"Vzz_1e21_V_per_m2": 1.39, "asymmetry": 0.16, "isotope": "14N", "quadrupole_coupling_size_MHz": 0.688, "highest_NQR_line_MHz": 0.544}}}, "structure": {"cell": {"a": 10.39, "b": 6.653, "c": 4.233}, "sites": [["Na", "4c", 0, 0.1331, 0.25], ["Ti", "8g", 0.1677, 0.6571, 0.25], ["N", "4c", 0, 0.7557, 0.25], ["N", "8g", 0.1952, 0.3609, 0.25]], "relaxed_in": "r²SCAN", "starting_structure": "a calculated one, made by putting other elements into a structure from the Materials Project or the Crystallography Open Database and relaxing it with the learned potential PET-OMat"}, "ground_state": {"method": "r²SCAN", "program": "dft", "energy_above_hull_meV_per_atom": 73, "magnetic_order": "none"}, "notes_on_the_results": {"notes": ["The remaining notes are on the crystal's structure and ground state.", "The crystal lies 73 meV per atom above another structure of this formula, one from our own calculations in space group P-3m1.", "In r²SCAN, a gap as narrow as this crystal's is often half the real one, or less."]}, "run_times": {"this_property": ["r²SCAN single point with electric field gradients (12 atoms, 288 k-points): 15 s on 4 vCPUs (Intel Xeon)."]}}